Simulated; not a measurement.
{"formula": "CsSbS2", "space_group": "P2_1/c", "property": "lattice thermal conductivity", "of": {"temperature_K": 300}, "method": {"name": "the phonons' Boltzmann equation with three-phonon, four-phonon and isotope scattering, and wave-like tunnelling between branches, on forces from r²SCAN+rVV10", "program": "The DFT code, phono3py 4.13 and FourPhonon 1.3, with our own scripts for the force constants", "known_error": "In our tests near 300 K, some in PBEsol, crystals that were too anharmonic for this method or had imaginary modes came out at 0.3 to 4 times the measured value."}, "notes": ["An element's sites are numbered in the order in which the structure lists them.", "Wavevectors q are in the reciprocal axes of the conventional cell.", "The values leave out spin–orbit coupling.", "The remaining notes are on the crystal's structure and ground state.", "The gap in r²SCAN+rVV10 is typically 20 to 30% too narrow, by our tests."], "caution": "Some of these results are doubtful; see the notes after them.", "values": {"conductivity_W_per_m_K": null}, "structure": {"cell": {"a": 7.539, "b": 9.802, "c": 7.121, "beta": 102.32}, "sites": [["Cs", "4e", 0.1564, 0.0688, 0.2896], ["Sb", "4e", 0.4059, 0.6675, 0.3617], ["S", "4e", 0.1849, 0.7452, 0.547], ["S", "4e", 0.3174, 0.0655, 0.8019]], "relaxed_in": "r²SCAN+rVV10", "starting_structure": "a measured one from the Crystallography Open Database"}, "ground_state": {"method": "r²SCAN+rVV10", "program": "dft", "energy_above_hull_meV_per_atom": 0, "magnetic_order": "none"}, "notes_on_the_results": {"notes": ["The conductivity isn't settled, since at 300 K the calculated widths of its phonons are on average 9.0% of their frequencies, and we trust this perturbation theory only up to 8%. The fitted force constants give no imaginary phonon.", "The solution itself came to 0.40 W/(m K), as a mean over directions. That and the figures below may be far off, and count as no values. In our tests, crystals that were too anharmonic mostly came out at 0.4 to 0.9 times their measured conductivities, but CuI at 4 times. The force constants were fitted to the forces in 86 randomly displaced supercells, with Born charges found by perturbation theory with r²SCAN.", "By direction, the solution came to 0.28 W/(m K) along a, 0.41 along b and 0.49 along c.", "The heat capacity is 1.22 MJ/(m³ K). In displacements as large as classical thermal motion's, the cubic forces are 21% of the harmonic ones. The strongest bonds set that figure, which says little of a loosely held atom. Over all the modes, most of which carry little heat, the phonons' widths are on average 9.0% of their frequencies. Four-phonon collisions make 24% of the scattering of those that carry the heat.", "Half of the heat is carried by phonons below 24 cm⁻¹, and nine tenths below 166, in a spectrum that reaches 372 and whose widest gap runs from 188 to 221. Half is carried by free paths of over 4.6 nm, in modes that hold 0.83% of the heat capacity. Half is carried by phonons that are faster than 1.5 km/s, and half by those that live longer than 3.0 ps. These medians follow whichever modes still carry the heat, so more scattering can raise them.", "By frequency, in steps of 50 cm⁻¹ from zero, the shares of the heat are 73, 13, 3, 3, 3 and 2%, with 3% above 300. By branch, counted from the lowest at each wavevector, the first 6 carry 18, 26, 18, 2, 2 and 2%, and the other 42 together 32%.", "These are the 8 modes with the largest shares of the heat on this mesh of 441 wavevectors, each with its number of equivalent wavevectors, its frequency, speed and lifetime, and their joint share: branch 2 at q = (1/7, 0, 0), ×2, 11 cm⁻¹, 2.6 km/s, 21 ps, 5.2%; branch 3 at q = (0, 0, 1/9), ×2, 20 cm⁻¹, 3.6 km/s, 8.1 ps, 2.9%; branch 3 at q = (1/7, 0, 0), ×2, 15 cm⁻¹, 2.5 km/s, 12 ps, 2.6%; branch 3 at q = (1/7, 1/7, 0), ×4, 21 cm⁻¹, 2.6 km/s, 6.5 ps, 2.4%; branch 3 at q = (0, 1/7, 0), ×2, 14 cm⁻¹, 2.9 km/s, 11 ps, 2.3%; branch 2 at q = (0, 1/7, 1/9), ×4, 14 cm⁻¹, 1.8 km/s, 12 ps, 2.1%; branch 1 at q = (1/7, 0, −1/9), ×2, 11 cm⁻¹, 2.3 km/s, 12 ps, 2.0%; branch 3 at q = (0, 1/7, 1/9), ×4, 24 cm⁻¹, 3.0 km/s, 4.6 ps, 2.0%. The modes nearest Γ also stand for the longer waves that the mesh misses, so their shares, and those of the lowest frequencies, depend on the mesh. The four-phonon rates are sampled at random, so the lifetime and share of a mode that is scattered mostly that way can be far off.", "It would be 21% higher without four-phonon scattering, the same with one isotope of each element, and the same by relaxation times, which treat every collision as resisting the flow. Tunnelling between modes gives 44% of it, or 0.17 W/(m K), which is left out of the shares of the heat above. Our own correction for the longest sound waves, which phono3py's mesh samples poorly, gives 9% of the conductivity. In grains of 100 nm, whose walls scatter every phonon, it is 0.37 W/(m K), or 92% as much. That includes 0.17 W/(m K) of tunnelling, which was calculated again with the walls' scattering added to the modes' widths. Of the heat in those grains, tunnelling aside, half is carried below 26 cm⁻¹ and nine tenths below 176, and the lowest three branches carry 58%. With tunnelling, the conductivity within such a grain is 0.26 W/(m K) along a, 0.39 along b and 0.46 along c. Tunnelling isn't calculated again for the mean values without four-phonon scattering and with one isotope of each element, but is held at 0.17 W/(m K).", "By the fitted force constants, the lowest optical mode at Γ is 35 cm⁻¹, with 42% of its kinetic energy on S (36% on S2), 40% on Sb and 18% on Cs; and the lowest mode of the waves that double the cell, at q = (0, 1/2, 0), is 25 cm⁻¹, moving the atoms mostly along a, with 49% of its kinetic energy on Cs, 35% on Sb and 17% on S (10% on S1). Under 40 cm⁻¹ the fit can be off by tens of cm⁻¹, and can hide a weak instability. A mode can be low because its atoms are heavy, so these shares needn't show which atom is held most loosely.", "At 300 K its phonons are strongly damped. Heat then also shifts their frequencies, which is left out, and can change the value by a third or more.", "A separate calculation of its harmonic spectrum, by frozen waves, found no imaginary mode at its own wavevectors."]}, "run_times": {"this_property": ["Drawing of randomly displaced supercells: 1 s on 4 vCPUs (AMD EPYC).", "r²SCAN+rVV10 single point, 90 runs: from 7 s (48 atoms, 6 k-points) to 37 s (80 atoms, 2×2×2 k-mesh) on 16 vCPUs, summing to 24 min.", "r²SCAN DFPT permittivity and Born charges with their ground state (16 atoms, 36 k-points, further k-points of its own for the field's response): 23 s on 16 vCPUs (Intel Xeon).", "phono3py and FourPhonon, phonon Boltzmann transport with three-phonon scattering and randomly sampled four-phonon processes, after a fit of force constants to given forces (16 atoms, 441 three-phonon q-points): 4.0 min on 16 vCPUs (Intel Xeon).", "Together these used 7.6 vCPU-hours."]}}